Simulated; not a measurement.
{"formula": "Pt1.5Pd0.5Al3", "space_group": "P-3m1", "property": "random alloy", "of": {"alloy": "(Pt1-xPdx)2Al3", "x": 0.25}, "method": {"name": "r²SCAN on a special quasirandom cell of 60 atoms, at 0 K and without the entropy of mixing", "program": "The DFT code, and icet 4.0 for the arrangement", "known_error": "We have no test on such alloys, and in our tests on eight alloys of two metals, the mixing energy missed the measured or fitted one by 17 meV per atom on average, and by 48 in Cu–Au."}, "notes": ["Neither end member was found to have moments, and the cell was calculated without spin.", "The distances are means over each shared site's 11 nearest atoms.", "The formation energy is relative to fcc Pt, fcc Pd (ferromagnetic in r²SCAN, unlike the real metal; the moments lower it by about 10 meV per atom) and fcc Al.", "Our list of phases has no other structure of this formula, so none was compared."], "structure": {"cell": {"a": 4.215, "c": 5.177}, "sites": [[{"Pt": 0.75, "Pd": 0.25}, "2d", "1/3", "2/3", 0.1637], ["Al", "1a", 0, 0, 0], ["Al", "2d", "1/3", "2/3", 0.6471]], "relaxed_in": "r²SCAN", "starting_structure": "one between the relaxed Pt2Al3 and Pd2Al3, both begun in the structure of Pt2Al3, which is a calculated one from the Materials Project"}, "values": {"mixing_energy_meV_per_atom": -0.9, "interaction_parameter_eV_per_shared_site": -0.012, "formation_energy_eV_per_atom": -1.014, "density_g_per_cm3": 8.9, "volume_Å3_per_atom": 15.93, "volume_above_vegards_law_percent": 0.0, "mean_nearest_neighbour_distances_Å": {"Pt–Pt": 2.98, "Pt–Pd": 2.95, "Pt–Al": 2.6, "Pd–Pd": 2.93, "Pd–Al": 2.6}}, "ground_state": {"method": "r²SCAN", "program": "dft", "energy_above_hull_meV_per_atom": 2}, "notes_on_the_results": {"notes": ["The mixing energy takes the end members on the cell's own k-points, and would be −1.0 meV per atom with them on their usual meshes. In our tests on small cells of metals, the k-points left errors of up to 4 meV per atom in the mixing energy.", "The structure is the supercell's average, in Pt2Al3's symmetry, and the atoms lie up to 0.05 Å from its sites. A learned potential took the relaxation's first steps, and DFT finished it."]}, "run_times": {"this_property": ["r²SCAN single point, 10 runs (5 atoms): from 2 s (525 k-points, light settings) to 12 s (525 k-points, spin-polarised, light settings) on 4 vCPUs (AMD EPYC), summing to 58 s.", "r²SCAN single point, 3 runs: from 13 s (5 atoms, 1,440 k-points) to 5.6 min (60 atoms, 120 k-points) on 16 vCPUs (AMD EPYC), summing to 6.1 min.", "r²SCAN relaxation, 2 runs (5 atoms): 8 s (525 k-points, 4 steps) and 14 s (486 k-points, 5 steps) on 4 vCPUs (AMD EPYC).", "r²SCAN relaxation, 3 runs: from 7 s (5 atoms, 1,152 k-points, 3 steps) to 6.8 min (60 atoms, 48 k-points, 4 steps) on 16 vCPUs, summing to 7.0 min.", "r²SCAN single point with band energies, 2 runs (5 atoms, 800 k-points, bands at 330 k-points): 10 to 11 s each on 4 vCPUs (AMD EPYC).", "r²SCAN single point with density of states (5 atoms, 288 k-points, 2,304-point k-mesh for the density of states): 7 s on 4 vCPUs (AMD EPYC).", "r²SCAN+SOC single point with density of states (5 atoms, 288 k-points, 2,304-point k-mesh for the density of states): 13 s on 16 vCPUs (AMD EPYC).", "The learned potential PET-MAD, first guess at the structure, which DFT may not use (5 atoms): 12 s on 4 vCPUs (AMD EPYC).", "The learned potential PET-MAD, relaxations of the shaken end members, with the choice of their supercell (60 atoms): 22 s on 4 vCPUs (AMD EPYC).", "icet and the learned potential PET-MAD, search for a special quasirandom structure, and its relaxation to start DFT from (60 atoms): 22 s on 4 vCPUs (AMD EPYC).", "Together these used 3.7 vCPU-hours.", "Of these, the runs added for a random alloy's supercell (methods run: r²SCAN, a learned potential) used 3.7 vCPU-hours.", "A calculation may also rest on runs that weren't added for it.", "Its runs, timed or not, include those on its pure end members."]}}